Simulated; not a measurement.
{"formula": "Rh7Bi4S4", "space_group": "C2/m", "property": "surface energy and work function", "of": {"face": "(1 1 0)", "termination": "half a plane of Rh, with Rh at 1.14 Å beneath it as cut"}, "method": {"name": "r²SCAN on a slab", "program": "dft"}, "notes": ["The cut leaves half of one plane on each side, and a face that ends in a whole plane can have very different values.", "The slab is bare and stoichiometric. A learned potential (PET-OMat) chose its cut and starting positions, from which r²SCAN relaxed it.", "The values leave out spin–orbit coupling."], "caution": "Some of these results are doubtful; see the notes after them.", "structure": {"cell": {"a": 11.505, "b": 7.973, "c": 7.903, "beta": 127.24}, "sites": [["Rh", "2a", 0, 0, 0], ["Rh", "4f", 0.25, 0.25, 0.5], ["Rh", "4h", 0, 0.1888, 0.5], ["Rh", "4i", 0.4763, 0, 0.1574], ["Bi", "4i", 0.247, 0, 0.7507], ["Bi", "4i", 0.3097, 0, 0.3061], ["S", "8j", 0.0063, 0.2125, 0.2124]], "relaxed_in": "r²SCAN", "starting_structure": "a calculated one from the Materials Cloud three-dimensional crystals database, as copied in the data set Massive Atomic Diversity", "slab": {"atoms": 60, "thickness_A": 12.0, "surface_cell": {"a": 7.51, "b": 12.9, "gamma": 82.0}}}, "values": {"surface_energy_J_per_m2": null, "work_function_eV": null}, "ground_state": {"method": "r²SCAN", "program": "dft", "energy_above_hull_meV_per_atom": 8, "magnetic_order": "none"}, "notes_on_the_results": {"notes": ["More than 3.5 Å below the face, neighbouring atoms move 0.5 Å against each other as the slab relaxes, so it may no longer be a piece of this crystal. So its figures are unreliable, and none is given as a value.", "The cut breaks 10.4 Rh–Bi (2.73 to 2.85 Å), 6.3 Rh–S (2.32 to 2.36 Å) and 4.2 Rh–Rh (2.92 to 3.01 Å) bonds per nm², for the two new faces together."], "on_the_method": {"known_error": "None applies, since it gives no value."}}, "run_times": {"this_property": ["The learned potential PET-OMat, first guess at the structure, which DFT may not use (15 atoms): 9 s on 4 vCPUs (AMD EPYC).", "The learned potential PET-OMat, screening and relaxations of candidate slabs, 3 runs (at most 112 atoms): from 1.8 min (1 face) to 5.3 min (12 faces) on 16 vCPUs (AMD EPYC), summing to 9.2 min.", "r²SCAN relaxation in a fixed cell, 6 runs (cell with vacuum): from 74 s (30 atoms, 25 k-points, 8 steps) to 6.7 min (60 atoms, 18 k-points, 13 steps) on 16 vCPUs (AMD EPYC), summing to 19 min.", "r²SCAN single point, 12 runs: from 36 s (15 atoms, 768 k-points) to 3.0 min (60 atoms, 32 k-points, cell with vacuum) on 16 vCPUs (AMD EPYC), summing to 21 min.", "Together these used 13 vCPU-hours.", "These runs were for 6 cuts of its faces together."]}}